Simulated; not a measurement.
{"film": "amorphous Ga–Zn oxide (Ga:Zn = 2:1)", "defect": "one added H", "method": "Plane-wave PAW DFT in VASP 6.6.1, with the potentials In_d, Ga_d_GW, Zn, O and H, at 450 eV, in a periodic amorphous cell of about 72 metal atoms, made self-consistent at the one k-point (¼, ¼, ¼). Each run begins with a rough one in PBEsol, which in a charged cell gives a BRMIX warning, as it starts from neutral atoms. Every run is a single point at a structure that r²SCAN relaxed in our DFT code, in a cell that a learned potential had quenched. A defect's structure is a minimum from a search about one site. It needn't be the lowest there, nor its charge the stable one. The cell has one defect for about 100 O, and a uniform background cancels any charge. Its O are matched to the perfect film's by the least movement, which also names any vacant site, and a distance from the defect is from the nearest of that site and its H. r²SCAN and LAK are meta-GGAs, and HSE06 is a screened hybrid. A shift is a core electron's binding energy, as XPS sees it, less its element's mean in the perfect cell. An initial-state shift has no hole, and is that of the depth of r²SCAN's 1s level, for the metals too. A shift with the hole comes from the cost in total energy of taking an electron from one atom's O 1s, In 3d, Ga 2p or Zn 2p shell and out of the cell, while the valence electrons relax, without spin, and the atoms and the other core electrons are held. That cost less the 1s level's depth is set against its mean over eight O, or two atoms of that metal, drawn at random from the perfect cell, and the difference is added to the initial-state shift. A defect's cell is aligned with the perfect one on the levels of the half of the atoms that lie furthest from the defect. The atoms described are any hydroxyl's O, the nearest metal to any H on metal and, where electrons are trapped, the nearby metal or pair of metals whose spheres gain most s electrons in r²SCAN. Beside an H, those must also match the metals that hold the electrons in our DFT code. If that leaves no O or no metal, the most changed one is added, which is that within 4 Å whose 1s level the defect moves most, up or down. In, Ga and Zn count as bonded to O within 2.65, 2.35 and 2.5 Å, and to H within 2.45, 2.2 and 2.25, and H to O within 1.3. Sites with no such form, which can be most of them, give no value. Two sites that lead to one form count once, and a quantity is over those that have it in all its methods.", "film's_making": "The film is modelled by 8 cubic, periodic and stoichiometric cells of 168 atoms, with no surface and no hydrogen of their own. A learned potential cooled each from a melt, at 10 K/ps from 1,900 to 700 K, at no pressure. r²SCAN relaxed the cells to zero pressure, though a cube keeps a shear stress of about 1 GPa, and aged them: it put a vacancy (neutral, and +2) or a proton at each O, or a hydride beside each metal atom, relaxed, undid that and relaxed again, and kept any form that was over 0.04 eV lower with no O–O or metal–metal bond. A wider search can still find lower ones. A sputtered or ALD film isn't made so, and its structure may differ.", "known_errors": "An initial-state shift can have the wrong sign beside a defect: in our first 450 or so defects, r²SCAN's hole added 0.4 to 1.0 eV at a hydroxyl, and took 0.3 to 1.0 eV from a metal with trapped electrons, 0.2 ± 0.1 from a hydride's metal and 0.1 ± 0.2 from an O beside a vacancy. Beside a charged defect that was alone, with no free carriers, the shifts would be roughly 0.2 eV higher for each positive charge and lower for each negative one, which can be 100% of them, and that isn't added. The few drawn atoms leave the zero of the shifts with a hole unsure by about 0.04 eV, or 8% of a shift of 0.5 eV. In five defects' cells, a cutoff of 600 eV or four k-points moved r²SCAN's shifts by at most 0.01 eV, or 2% of their mean size. Between gases, such shifts were within about 5% of those of PySCF with all electrons, though each metal had only two or three gases. No larger cell was tried, and no second code has repeated a film.", "lab_check": "Against hydroxyls' measured O 1s shifts in eight crystalline hydroxides and oxyhydroxides, r²SCAN's were 14% (0.16 eV) off on average, mostly too small, which passes our bar of 25%. LAK's and HSE06's were 12% off. In amorphous InGaZnO₄, ZnGa₂O₄ and ZnAl₂O₄, seven separations of O 1s from a metal's line, less the same in that metal's own oxide, were 92% (0.23 eV) off in r²SCAN, which misses that bar, though the sources themselves scatter by 0.1 to 0.3 eV. The shifts of metal–metal bonds in GaSe and InSe had the right sign and were 33% too small, but are too few for a test. No shift at a vacancy or a hydride was checked.", "summary_of": "XPS shifts", "density_g/cm³": 5.08, "cells": 8, "the Ga 2p shift of a metal with a share of the trapped electrons at charge −1 (with two electrons trapped on metals), with the hole, in eV": {"values": 39, "how_many_of_those_are_of_a_form_that": {"leaves a lasting rearrangement of the film": 25, "lies over another that a wider search found at its site": 8, "is of a sort that in HSE06 is almost never as stable as charge +1, except in Ga-rich films with no In": 39, "relaxes to another structure in HSE06": 1}, "mean": {"r²SCAN": -0.51, "LAK": -0.51, "HSE06": -0.55}, "standard_deviation": {"r²SCAN": 0.25, "LAK": 0.27, "HSE06": 0.27}, "least": {"LAK": -1.07, "HSE06": -1.13}, "most": {"r²SCAN": 0.01, "LAK": 0.05, "HSE06": 0.0}, "mean_by_the_atom's_neighbours,_or_for_a_hydroxyl's_H_by_its_O's": {"3 O (34 values)": {"r²SCAN": -0.52, "LAK": -0.53, "HSE06": -0.57}, "4 O (3 values)": {"r²SCAN": -0.42, "LAK": -0.41, "HSE06": -0.47}}}, "the Ga 2p shift of the most changed metal within 4 Å at charge +1, with the hole, in eV": {"values": 19, "how_many_of_those_are_of_a_form_that": {"leaves a lasting rearrangement of the film": 7, "lies over another that a wider search found at its site": 1}, "mean": {"r²SCAN": 0.19, "LAK": 0.21, "HSE06": 0.2}, "standard_deviation": {"r²SCAN": 0.32, "LAK": 0.33, "HSE06": 0.34}, "least": {"r²SCAN": -0.52, "LAK": -0.47, "HSE06": -0.54}, "most": {"r²SCAN": 0.73, "LAK": 0.75, "HSE06": 0.78}, "mean_by_the_atom's_neighbours,_or_for_a_hydroxyl's_H_by_its_O's": {"4 O (14 values)": {"r²SCAN": 0.24, "LAK": 0.25, "HSE06": 0.25}, "5 O (4 values)": {"r²SCAN": 0.22, "LAK": 0.26, "HSE06": 0.24}}}, "the Ga 2p shift of the nearest metal to an H on metal at charge −1, with the hole, in eV": {"values": 24, "how_many_of_those_are_of_a_form_that": {"leaves a lasting rearrangement of the film": 10, "is of a sort that usually isn't the lowest at this charge": 24}, "mean": {"r²SCAN": -0.27, "LAK": -0.26, "HSE06": -0.3}, "standard_deviation": {"r²SCAN": 0.35, "LAK": 0.35, "HSE06": 0.36}, "least": {"r²SCAN": -1.0, "LAK": -0.98, "HSE06": -1.06}, "most": {"r²SCAN": 0.25, "LAK": 0.27, "HSE06": 0.23}, "mean_by_the_atom's_neighbours,_or_for_a_hydroxyl's_H_by_its_O's": {"3 O and 1 H (15 values)": {"r²SCAN": -0.13, "LAK": -0.13, "HSE06": -0.15}, "4 O and 1 H (8 values)": {"r²SCAN": -0.44, "LAK": -0.41, "HSE06": -0.48}}}, "the O 1s shift of a hydroxyl's O at charge +1, with the hole, in eV": {"values": 32, "how_many_of_those_are_of_a_form_that": {"leaves a lasting rearrangement of the film": 13, "lies over another that a wider search found at its site": 1}, "mean": {"r²SCAN": 1.27, "LAK": 1.39, "HSE06": 1.29}, "standard_deviation": {"r²SCAN": 0.44, "LAK": 0.45, "HSE06": 0.46}, "least": {"r²SCAN": 0.41, "LAK": 0.49, "HSE06": 0.38}, "most": {"r²SCAN": 2.39, "LAK": 2.5, "HSE06": 2.45}, "mean_by_the_atom's_neighbours,_or_for_a_hydroxyl's_H_by_its_O's": {"Ga2 (12 values)": {"r²SCAN": 1.3, "LAK": 1.42, "HSE06": 1.33}, "GaZn (10 values)": {"r²SCAN": 1.01, "LAK": 1.12, "HSE06": 1.02}, "GaZn2 (8 values)": {"r²SCAN": 1.63, "LAK": 1.75, "HSE06": 1.66}}}, "the O 1s shift of a hydroxyl's O at charge −1 (with two electrons trapped on metals), with the hole, in eV": {"values": 34, "how_many_of_those_are_of_a_form_that": {"leaves a lasting rearrangement of the film": 21, "lies over another that a wider search found at its site": 6, "is of a sort that in HSE06 is almost never as stable as charge +1, except in Ga-rich films with no In": 34, "is shallow in r²SCAN, and may ionise in a larger cell": 2, "relaxes to another structure in HSE06": 1}, "mean": {"LAK": 1.03}, "standard_deviation": {"r²SCAN": 0.5, "LAK": 0.51, "HSE06": 0.53}, "least": {"r²SCAN": -0.1, "LAK": -0.02, "HSE06": -0.2}, "most": {"r²SCAN": 1.86, "LAK": 1.97, "HSE06": 1.88}, "mean_by_the_atom's_neighbours,_or_for_a_hydroxyl's_H_by_its_O's": {"Ga2 (9 values)": {"LAK": 1.23, "HSE06": 1.12}, "GaZn (7 values)": {"r²SCAN": 0.77, "LAK": 0.87, "HSE06": 0.75}, "GaZn2 (10 values)": {"r²SCAN": 1.13, "LAK": 1.23, "HSE06": 1.13}}}, "the O 1s shift of the most changed O within 4 Å at charge −1, with the hole, in eV": {"values": 32, "how_many_of_those_are_of_a_form_that": {"leaves a lasting rearrangement of the film": 14, "is of a sort that usually isn't the lowest at this charge": 32}, "mean": {"r²SCAN": -0.3, "LAK": -0.3, "HSE06": -0.31}, "standard_deviation": {"r²SCAN": 0.43, "LAK": 0.44, "HSE06": 0.45}, "least": {"r²SCAN": -1.07, "HSE06": -1.13}, "most": {"r²SCAN": 0.73, "LAK": 0.73, "HSE06": 0.76}, "mean_by_the_atom's_neighbours,_or_for_a_hydroxyl's_H_by_its_O's": {"Ga2Zn (14 values)": {"r²SCAN": -0.39, "LAK": -0.39, "HSE06": -0.41}, "Ga2Zn2 (4 values)": {"r²SCAN": -0.04, "LAK": -0.06, "HSE06": -0.05}, "Ga3 (7 values)": {"r²SCAN": -0.01, "LAK": 0.01, "HSE06": -0.01}, "GaZn2 (4 values)": {"r²SCAN": -0.72, "LAK": -0.73, "HSE06": -0.76}}}, "the Zn 2p shift of a metal with a share of the trapped electrons at charge −1 (with two electrons trapped on metals), with the hole, in eV": {"values": 21, "how_many_of_those_are_of_a_form_that": {"leaves a lasting rearrangement of the film": 11, "lies over another that a wider search found at its site": 2, "is of a sort that in HSE06 is almost never as stable as charge +1, except in Ga-rich films with no In": 21, "is shallow in r²SCAN, and may ionise in a larger cell": 4, "relaxes to another structure in HSE06": 1}, "mean": {"r²SCAN": -0.27, "LAK": -0.3, "HSE06": -0.35}, "standard_deviation": {"r²SCAN": 0.31, "LAK": 0.32, "HSE06": 0.34}, "most": {"r²SCAN": 0.34, "LAK": 0.31, "HSE06": 0.31}, "mean_by_the_atom's_neighbours,_or_for_a_hydroxyl's_H_by_its_O's": {"2 O (3 values)": {"r²SCAN": -0.15, "LAK": -0.16, "HSE06": -0.23}, "3 O (18 values)": {"r²SCAN": -0.29, "LAK": -0.32}}}, "the Zn 2p shift of the most changed metal within 4 Å at charge +1, with the hole, in eV": {"values": 13, "how_many_of_those_are_of_a_form_that": {"leaves a lasting rearrangement of the film": 6}, "mean": {"r²SCAN": 0.25, "LAK": 0.25, "HSE06": 0.26}, "standard_deviation": {"r²SCAN": 0.33, "LAK": 0.34, "HSE06": 0.34}, "least": {"r²SCAN": -0.29, "LAK": -0.31, "HSE06": -0.3}, "most": {"r²SCAN": 0.78, "LAK": 0.84, "HSE06": 0.83}}, "the Zn 2p shift of the nearest metal to an H on metal at charge −1, with the hole, in eV": {"values": 8, "how_many_of_those_are_of_a_form_that": {"leaves a lasting rearrangement of the film": 4, "is of a sort that usually isn't the lowest at this charge": 8}, "mean": {"r²SCAN": 0.11, "LAK": 0.09, "HSE06": 0.11}, "standard_deviation": {"LAK": 0.38, "HSE06": 0.39}, "least": {"r²SCAN": -0.33, "LAK": -0.33, "HSE06": -0.38}, "most": {"r²SCAN": 0.75, "LAK": 0.74, "HSE06": 0.77}}, "the change from the perfect film in the mean initial-state shift of the O other than a hydroxyl's within 4 Å of the defect at charge +1, in eV": {"values": 32, "how_many_of_those_are_of_a_form_that": {"leaves a lasting rearrangement of the film": 13, "lies over another that a wider search found at its site": 1}, "mean": {"r²SCAN": 0.1}, "standard_deviation": {"r²SCAN": 0.09}, "least": {"r²SCAN": -0.12}, "most": {"r²SCAN": 0.24}}, "the change from the perfect film in the mean initial-state shift of the O other than a hydroxyl's within 4 Å of the defect at charge −1 (with two electrons trapped on metals), in eV": {"values": 34, "how_many_of_those_are_of_a_form_that": {"leaves a lasting rearrangement of the film": 21, "lies over another that a wider search found at its site": 6, "is of a sort that in HSE06 is almost never as stable as charge +1, except in Ga-rich films with no In": 34, "is shallow in r²SCAN, and may ionise in a larger cell": 2, "relaxes to another structure in HSE06": 1}, "mean": {"r²SCAN": -0.07}, "standard_deviation": {"r²SCAN": 0.12}, "most": {"r²SCAN": 0.18}}, "the change from the perfect film in the mean initial-state shift of the O within 4 Å of the defect at charge −1, in eV": {"values": 32, "how_many_of_those_are_of_a_form_that": {"leaves a lasting rearrangement of the film": 14, "is of a sort that usually isn't the lowest at this charge": 32}, "mean": {"r²SCAN": -0.11}, "standard_deviation": {"r²SCAN": 0.11}, "least": {"r²SCAN": -0.33}, "most": {"r²SCAN": 0.15}}, "the change from the perfect film in the number of the cell's O other than a hydroxyl's with an initial-state shift of over +0.8 eV at charge +1": {"values": 32, "how_many_of_those_are_of_a_form_that": {"leaves a lasting rearrangement of the film": 13, "lies over another that a wider search found at its site": 1}, "mean": {"r²SCAN": 0.44}, "standard_deviation": {"r²SCAN": 1.27}, "least": {"r²SCAN": -2.0}, "most": {"r²SCAN": 3.0}}, "the change from the perfect film in the number of the cell's O other than a hydroxyl's with an initial-state shift of over +0.8 eV at charge −1 (with two electrons trapped on metals)": {"values": 34, "how_many_of_those_are_of_a_form_that": {"leaves a lasting rearrangement of the film": 21, "lies over another that a wider search found at its site": 6, "is of a sort that in HSE06 is almost never as stable as charge +1, except in Ga-rich films with no In": 34, "is shallow in r²SCAN, and may ionise in a larger cell": 2, "relaxes to another structure in HSE06": 1}, "mean": {"r²SCAN": -0.85}, "least": {"r²SCAN": -3.0}, "most": {"r²SCAN": 1.0}}, "the change from the perfect film in the number of the cell's O with an initial-state shift of over +0.8 eV at charge −1": {"values": 32, "how_many_of_those_are_of_a_form_that": {"leaves a lasting rearrangement of the film": 14, "is of a sort that usually isn't the lowest at this charge": 32}, "mean": {"r²SCAN": -0.78}, "least": {"r²SCAN": -3.0}, "most": {"r²SCAN": 1.0}}}